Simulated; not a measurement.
{"formula": "BaRh2Si9", "space_group": "C2/c", "property": "self-trapping of a carrier as a small polaron", "of": {"carrier": "hole"}, "method": {"name": "r²SCAN supercell at one k-point, searched from several distortions in PBEsol, with the carrier's self-interaction avoided by taking its energy from an orbital of the distorted, neutral cell and its forces from a run with a twentieth of it", "program": "VASP 6.6.1, with our DFT code for the permittivities", "known_error": "In 34 cases in oxides and halides, of which only three were free holes, it agreed with measurement on whether a carrier traps itself."}, "notes": ["Only a few of the crystal's bonds and sites were distorted, so a trap elsewhere isn't ruled out.", "The remaining notes are on the crystal's structure and ground state.", "In an intermetallic compound, boride, carbide or silicide of a transition metal, the gap in r²SCAN can be too wide as well as too narrow."], "structure": {"cell": {"a": 6.235, "b": 21.366, "c": 6.249, "beta": 90.36}, "sites": [["Ba", "4e", 0, 0.1869, 0.25], ["Rh", "4e", 0, 0.569, 0.25], ["Rh", "4e", 0, 0.9318, 0.25], ["Si", "4e", 0, 0.7504, 0.25], ["Si", "8f", 0.0006, 0.3402, 0.5248], ["Si", "8f", 0.1264, 0.0435, 0.1113], ["Si", "8f", 0.128, 0.4555, 0.3889], ["Si", "8f", 0.2267, 0.159, 0.7528]], "relaxed_in": "r²SCAN", "starting_structure": "a calculated one from the Materials Project"}, "values": {"trapping_energy_eV": 0.0}, "ground_state": {"method": "r²SCAN", "program": "our DFT code", "energy_above_hull_meV_per_atom": 11, "magnetic_order": "none"}, "notes_on_the_results": {"notes": ["The supercell has 96 atoms, and its images lie 12.5 Å apart. In that cell, at one mean-value k-point, away from Γ, VASP relaxed seven starting distortions with PBEsol, in which none bound the hole, and then the likeliest of them with r²SCAN. In r²SCAN, at that k-point, the undistorted cell's highest filled orbital is 57% on Rh and 39% on Si, counting only what lies within spheres about the atoms.", "No self-trapped hole was found. From the likeliest starting structure it spread too far to count as localised in both functionals, even when the forces that it exerts on the atoms were artificially increased. So the trapping energy is given as 0. A large polaron, wider than the cell, isn't ruled out.", "A starting distortion around a single atom was calculated for Rh and Si, and for no other element. A lower state may have been missed, since the starting structures covered one of the five sites of Si. Much of the valence-band top lies on Rh."]}, "run_times": {"this_property": ["Our DFT code, r²SCAN single point (24 atoms, 24 k-points): 6 s on 4 vCPUs (AMD EPYC 9R45).", "Our DFT code, r²SCAN DFPT permittivity and Born charges with their ground state (24 atoms, 36 k-points): 35 min on 4 vCPUs (Intel Xeon).", "Our DFT code, r²SCAN DFPT Γ-point phonons with their ground state (24 atoms, 36 k-points): 3.8 min on one H100 GPU."]}}